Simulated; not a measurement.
{"material": "amorphous B₅₀Si₂₉Zn₁₄P₇ oxide", "nominal_atomic_percent": {"B": 18.9, "O": 62.19, "P": 2.65, "Si": 10.96, "Zn": 5.29}, "how_its_cells_were_made": "The learned potential PET-MAD-S 1.6 cooled 6 melts of about 100 atoms (starting temperature 3700 to 4300 K) at 100 to 120 K/ps, with its pressure corrected to DFT's, to 45% of their starting temperature, and then to 300 K in a few ps. VASP, in r²SCAN+rVV10 without spin, then relaxed each glass's atoms and volume at 0 K. Springs kept the hot anions from pairing. So fast a quench leaves more disorder than a real glass has, and the composition may really crystallise or unmix.", "caution": "Some of these results are doubtful; see the notes after them.", "cell": "Number 4 of 6. One cell's values scatter about the glass's.", "atoms_in_the_cell": {"B": 19, "O": 63, "P": 3, "Si": 11, "Zn": 5}, "structure": {"method": "A learned potential's quench, last relaxed in r²SCAN+rVV10 by our DFT code.", "cubic_cell_side_angstrom": 11.126, "positions_angstrom": {"B": [[5.85, 9.15, 4.5], [0.0, 7.53, 6.99], [6.67, 6.77, 8.09], [4.98, 4.52, 3.08], [6.91, 7.45, 5.75], [1.89, 5.54, 0.28], [9.12, 4.17, 0.95], [9.56, 6.85, 3.46], [0.33, 3.81, 0.91], [10.5, 9.6, 5.83], [10.65, 10.98, 10.66], [1.47, 10.11, 4.45], [5.31, 5.72, 5.24], [9.98, 2.01, 0.49], [4.07, 0.49, 1.22], [7.71, 2.03, 3.91], [5.96, 2.87, 10.54], [3.11, 6.25, 5.93], [3.53, 2.5, 2.83]], "O": [[8.5, 3.03, 3.56], [4.44, 6.14, 6.21], [2.24, 9.37, 9.53], [9.9, 2.87, 6.15], [6.27, 7.42, 9.27], [2.63, 7.05, 4.93], [2.54, 2.61, 8.89], [10.34, 10.53, 9.38], [10.38, 4.63, 1.21], [0.45, 9.36, 4.88], [4.8, 2.21, 10.2], [0.6, 4.51, 5.13], [3.48, 1.37, 2.09], [5.85, 10.61, 6.63], [4.25, 3.59, 2.43], [1.57, 4.31, 0.83], [7.07, 8.61, 4.96], [0.17, 1.57, 8.43], [4.89, 3.42, 7.87], [2.38, 8.72, 0.9], [1.16, 7.9, 7.59], [5.79, 10.25, 3.74], [6.54, 6.29, 5.14], [9.69, 7.94, 2.85], [2.83, 2.58, 4.0], [6.85, 3.29, 9.58], [7.09, 7.6, 7.09], [7.41, 3.09, 7.07], [2.26, 5.52, 6.72], [0.13, 2.46, 0.71], [5.87, 5.27, 2.35], [5.76, 5.59, 10.84], [4.85, 4.74, 4.42], [7.88, 10.45, 2.18], [1.53, 0.34, 4.62], [11.1, 10.56, 6.92], [4.31, 0.83, 8.05], [4.0, 7.68, 2.69], [4.75, 8.51, 4.95], [3.36, 10.01, 6.85], [0.66, 4.04, 7.7], [1.92, 2.1, 6.44], [8.86, 0.82, 7.51], [10.89, 6.14, 6.88], [8.09, 5.08, 0.95], [10.18, 8.33, 6.48], [3.93, 6.54, 9.32], [3.28, 11.07, 0.23], [0.65, 10.58, 0.18], [5.36, 0.07, 1.36], [8.92, 2.87, 0.58], [4.05, 0.89, 5.55], [6.66, 5.43, 7.99], [6.17, 3.23, 0.69], [7.81, 1.39, 5.21], [2.53, 9.5, 3.82], [6.7, 1.52, 3.13], [4.82, 7.85, 0.17], [9.76, 0.74, 0.08], [2.99, 6.11, 0.92], [9.35, 10.18, 5.21], [1.25, 6.08, 10.38], [9.38, 5.8, 4.11]], "P": [[5.12, 6.83, 10.16], [0.78, 5.03, 6.51], [4.42, 11.08, 6.76]], "Si": [[8.57, 2.13, 6.49], [10.34, 0.32, 8.04], [2.14, 9.98, 11.02], [6.51, 4.78, 0.96], [3.49, 7.6, 1.18], [4.11, 2.29, 8.74], [3.41, 8.21, 4.1], [2.55, 1.46, 5.11], [6.5, 0.02, 2.54], [1.3, 2.55, 7.85], [6.46, 3.83, 8.11]], "Zn": [[2.03, 7.34, 9.26], [8.99, 9.61, 3.4], [1.66, 9.77, 7.72], [9.83, 3.98, 4.57], [7.66, 10.6, 5.97]]}}, "density": {"method": "The volume that VASP's r²SCAN+rVV10 gave after the learned potential's quench.", "known_error": "It was 4% from the measured density (root mean square) in 45 oxide glasses and dense films.", "g_per_cm3": 2.34}, "thermal_conductivity": {"method": "Calculated by the harmonic theory of Allen and Feldman, in r²SCAN+rVV10 without spin, by our plane-wave PAW DFT code. That relaxed the cell's atoms again at its volume, to 0.003 eV/Å, and found its force constants by perturbation theory, at 500 eV and Γ. They were interpolated to 4×4×4 wavevectors, with the long-ranged forces of the Born charges. A mode's diffusivity sums its couplings to the others by the heat flux, and we gave that sum's delta function a Gaussian's standard deviation of 1.7 meV, which is four spacings of the lower half of the modes. The modes have Bose–Einstein statistics, and the structure is frozen at every temperature. Anharmonicity, the long free paths of sound waves, any electrons' heat and a film's interfaces are left out.", "known_error": "It usually reads low, and it failed its check on films. For about 55 bulk oxide glasses at room temperature, it gave a median 0.8 of the measured value, and 0.65 to 1.1 for eight in ten. About a quarter of those were measured as diffusivities, which we multiplied by our own heat capacities. For 19 oxide and nitride films the median was 0.8 too, but that range was 0.5 to 1.6, and it predicted the changes between one laboratory's films no better than assuming none. In–Zn and In–Ga–Zn oxides read 0.45 to 0.75, and no oxide of Hf or Zr could be checked. Other temperatures are nearly unchecked, and the cold values can be much lower still, as Si₃N₄'s was at 100 K.", "at_300_k_w_per_m_k": 0.57, "along_x_y_and_z_at_300_k_w_per_m_k": [0.593, 0.621, 0.495], "by_temperature_w_per_m_k": {"100 K": 0.3, "150 K": 0.4, "200 K": 0.472, "250 K": 0.526, "300 K": 0.57, "400 K": 0.635, "500 K": 0.68, "600 K": 0.713}}, "dielectric_response": {"method": "Perturbation theory in r²SCAN+rVV10 by our DFT code, on a shifted 2×2×2 mesh, with the ions' part from the harmonic modes at Γ. One soft mode can dominate that part in a cell.", "known_error": "These weren't themselves checked against measurements. In 356 oxide cells both constants were a median 2% above those of a method in VASP, whose static constant erred by about 25% against measured oxides. That one was 1.6 to 1.8 times too high for five of nine films with much La or Zr, and only 0.4 to 0.6 of the four highest measured constants, those of Nb₂O₅, SrTa₂O₆, LaLuO₃ and a bismuth borate.", "electronic_dielectric_constant": 2.24, "static_dielectric_constant": 4.05, "mean_born_charges_e": {"B": 2.19, "O": -1.55, "P": 3.47, "Si": 3.22, "Zn": 2.01}}, "notes_on_the_results": {"caution": ["In this cell, as last relaxed in r²SCAN+rVV10 by our DFT code, boron has only two neighbours within 2 Å at 1 of 19 sites. The learned potential's fast quench often leaves such atoms, which a real glass needn't have. In r²SCAN+rVV10, cells with them typically have a harmonic mode at 1,800 to 2,100 cm⁻¹, which cells without them lack."]}, "run_times": ["r²SCAN+rVV10 relaxation, perturbation theory with a field and Allen–Feldman sums in our DFT code (101 atoms): 446 s on 16 vCPUs (AMD EPYC)."]}